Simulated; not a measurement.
{"formula": "Mg6Rh", "space_group": "Cmcm", "property": "optical response and colour of a metal", "method": {"name": "r²SCAN", "program": "dft", "known_error": "In our tests on 21 metals, its reflectance near 633 nm missed the measured one by 4 percentage points in the median, but by 19 to 28 in copper, TiN and AuAl₂, and in an earlier test by 38 in VN."}, "notes": ["The spectrum is that of independent particles, without local fields or spin–orbit coupling. The free electrons' damping isn't calculated, but taken as 0.1 eV. The transitions between bands are smeared by 0.1 eV, and their lifetimes, which would smooth peaks and dips, are left out.", "A reflectance is a flat surface's at normal incidence, and the colour is that of its mirror reflection in daylight. They and ε are means over polarisations. The film is free-standing and has that mean ε, and the sunlight is AM1.5G. The sphere is far smaller than the wavelength, and a value for a range is a mean over photon energy. The dip is the lowest clear local minimum from 390 to 750 nm, and its place is only rough.", "The lowest plasmon is taken as the first energy at which ε₁ rises through zero with an ε₂ under 2, or under 5 if that zero is sharp. The strongest peak of energy loss can lie far higher. Over 8 eV ε₁ often grazes zero, so the plasmon can be many eV wide, and another zero could have counted. Its energy hasn't been tested against measurement."], "structure": {"cell": {"a": 8.413, "b": 7.417, "c": 9.108}, "sites": [["Mg", "8e", 0.1729, 0, 0], ["Mg", "8f", 0, 0.3326, 0.0856], ["Mg", "8g", 0.1839, 0.7125, 0.25], ["Rh", "4c", 0, 0.0321, 0.25]], "relaxed_in": "r²SCAN", "starting_structure": "a calculated one from the Alexandria database"}, "values": {"unscreened_plasma_energy_of_free_electrons_eV": 5.05, "least_unscreened_plasma_energy_over_polarisations_eV": 4.17, "polarisation_of_plasmon_and_onset": "along c", "lowest_plasmon_eV": 11.45, "interband_onset_eV": null, "reflectance_percent": {"450 nm": 70, "550 nm": 67, "633 nm": 68, "650 nm": 69}, "permittivity_at_633_nm": {"ε1": -12, "ε2": 15}, "dip_in_reflectance": {"wavelength_nm": 540, "reflectance_percent": 67}, "interband_ε2": {"0.5 eV": 105, "0.75 eV": 51, "1 eV": 41, "1.25 eV": 29, "1.5 eV": 20, "2 eV": 15, "3 eV": 8.5, "5 eV": 2.3}, "plasmonic_quality_−ε1/ε2_at_633_nm": 0.77, "colour_CIELAB": {"L*": 86, "a*": 1, "b*": -2, "C*": 2}, "sunlight_absorbed_by_an_opaque_piece_percent": 25, "daylight_through_a_10_nm_film_percent": 25, "width_of_hyperbolic_range_eV": 0.0, "absorption_of_a_small_sphere_in_water_um2_per_um3": {"400 to 700 nm": 15, "700 to 1350 nm": 3.3}, "mean_interband_ε2_from_800_to_2500_nm": 43}, "ground_state": {"method": "r²SCAN", "program": "dft", "energy_above_hull_meV_per_atom": 38, "magnetic_order": "none"}, "notes_on_the_results": {"notes": ["The free electrons' plasma energy is 5.05 eV (4.2 along a, 4.8 along b and 6.0 along c). The plasmon is given for light polarised along c, where the crystal conducts best. With the transitions between bands, the lowest plasmon lies at 11.45 eV, where that polarisation's ε₁ rises through zero and ε₂, with the free electrons' part, is 0.49.", "For light polarised along c, the ε₂ of the transitions between bands is already over 1 at 0.3 eV, the lowest energy that is looked at, so no onset is given. A clear window, in which it stays under 1 just above the plasmon, is looked for only where the plasmon lies under 5 eV.", "At 633 nm, by axis, ε is −9.5 + 15i along a, −11 + 18i along b and −15 + 13i along c. Depending on the polarisation, it reflects 64% along a, 66% along b and 74% along c, a contrast of 10 points.", "The absorption of a small sphere of it in water has no strong, clear peak between 0.5 and 5 eV, but rises to 232 μm² per μm³ by 5 eV. The sphere's plasmon needs ε₁ near −3.5 and a small ε₂."]}, "run_times": {"this_property": ["r²SCAN single point with independent-particle optics (14 atoms, 216 k-points, 170 bands, k·p interpolation between the k-points): 3.5 min on 4 vCPUs (AMD EPYC)."]}}